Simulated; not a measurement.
{"formula": "CsAgPuTe3", "space_group": "Cmcm", "property": "relaxed structure and formation energy", "method": {"name": "r²SCAN+rVV10", "program": "dft", "known_error": "On compounds of Pa to Cm in our tests, with or without rVV10, it missed over 50 measured formation enthalpies by 0.07 to 0.08 eV per atom and 147 volumes by 2.2% on average."}, "notes": ["A learned potential took the relaxation's first steps, and DFT finished it. No distortion of lower symmetry was looked for, except any that an order of spins or orbitals brings, so the crystal may be unstable against one.", "The values with spin–orbit coupling rest on a further run, with no atom moved and the spins started along c. All the others leave it out. With Pa to Cm we haven't tested the coupling's effect on the formation energy against measurement, and it can differ much between functionals and between programs.", "The hull is built from a list of measured and predicted phases of these elements, in the same method. Most of those were relaxed by a learned potential and then loosely by DFT, which in a few left the potential's cell as it was.", "In our tests the cohesive energies of 22 transition metals missed by 0.4 eV per atom on average, and a compound carries its elements' errors in proportion.", "In our tests the cohesive energies of Th to Cm missed by up to 1 eV per atom.", "The density takes Pu's mass number as 244.", "A label such as Te1 counts that element's sites, in the structure's order.", "The formation energy is relative to bcc Cs, fcc Ag, distorted δ-Pu (not its usual form, antiferromagnetic in r²SCAN+rVV10, unlike the real metal) and trigonal Te.", "Our list of phases has no other structure of this formula, so none was compared.", "A partly filled 5f shell has several states in r²SCAN, and a calculation can end in one that is up to 0.1 eV per atom above the lowest, with another gap and another ranking of the magnetic orders.", "The moments on plutonium are the spins alone, without the orbital moment, which opposes the spin and is usually as large or larger. The real moments on plutonium, and their order, may be quite different, or they may vanish. With five 5f electrons plutonium's real moment is about 1 μB at most, and with six it is zero, so a larger spin here doesn't mean a larger real moment.", "Plutonium has no stable isotope, so this crystal is radioactive.", "Its gap is called direct or indirect in the zone of the magnetic cell, which is twice as large as the crystal's primitive cell and folds its bands.", "Its band edges weren't searched for again with spin–orbit coupling, so its gap with that may be too wide. Its two gaps alone don't show whether spin–orbit coupling has inverted the bands.", "r²SCAN+rVV10 can choose the wrong magnetic order, or give one to a crystal that really has none."], "caution": "Some of these results are doubtful; see the notes after them.", "values": {"formation_energy_eV_per_atom": -1.037, "energy_above_hull_meV_per_atom": 1, "cohesive_energy_eV_per_atom": 3.56, "band_gap_eV": 0.15, "gap_is_direct": false, "least_direct_gap_eV": 0.24, "density_g_per_cm3": 6.74, "volume_Å3_per_atom": 35.64, "magnetic_order": "antiferromagnetic", "kind_of_order_is_decided_in_this_method": true, "net_moment_μB_per_formula_unit": 0.0, "formation_energy_with_spin_orbit_eV_per_atom": -1.04, "band_gap_with_spin_orbit_eV": 0.1, "dimensions_of_bonding": 3, "is_polar": false, "nearest_neighbours_Å": {"Ag–Te": 2.76, "Pu–Te": 3.06, "Cs–Te": 3.8}, "neighbours": {"Cs": "8 Te (2 at 3.80, 4 at 3.89 and 2 at 3.96 Å)", "Ag": "4 Te (2 at 2.76 and 2 at 2.81 Å) [AgTe₄ tetrahedron, angles 107 to 120°]", "Pu": "6 Te (2 at 3.06 and 4 at 3.08 Å) [PuTe₆ octahedron, angles 86 to 94°]", "Te1": "2 Ag at 2.81 Å, 2 Pu at 3.06 Å and 2 Cs at 3.80 Å", "Te2": "1 Ag at 2.76 Å, 2 Pu at 3.08 Å and 3 Cs (2 at 3.89 and 1 at 3.96 Å)"}, "shortest_distances_of_other_pairs_Å": {"Ag–Pu": 3.72}, "lowest_mixture_of_other_formulas": [{"formula": "Cs2Ag2PuTe4", "space_group": "C2/m", "share_of_atoms": 0.75, "formation_energy_eV_per_atom": -0.971, "structure_is_from": "Alexandria"}, {"formula": "PuTe2", "space_group": "P4/nmm", "share_of_atoms": 0.25, "formation_energy_eV_per_atom": -1.239, "structure_is_from": "the Materials Project"}], "energy_above_that_mixture_meV_per_atom": 1}, "structure": {"cell": {"a": 4.515, "b": 16.417, "c": 11.541}, "sites": [["Cs", "4c", 0, 0.2508, 0.25], ["Ag", "4c", 0, 0.5394, 0.25], ["Pu", "4a", 0, 0, 0], ["Te", "4c", 0, 0.9372, 0.25], ["Te", "8f", 0, 0.376, 0.5431]], "relaxed_in": "r²SCAN+rVV10", "before_relaxation": {"source": "a calculated one from the Open Quantum Materials Database", "space_group": "Cmcm", "cell": {"a": 4.548, "b": 16.892, "c": 11.549}, "sites": [["Cs", "4c", 0, 0.2517, 0.25], ["Ag", "4c", 0, 0.5373, 0.25], ["Pu", "4a", 0, 0, 0], ["Te", "4c", 0, 0.9367, 0.25], ["Te", "8f", 0, 0.3801, 0.5401]]}}, "notes_on_the_results": {"notes": ["Through its 4 Te, Ag shares edges with 4 Pu, and corners with 2 Ag (Ag–Te–Ag 107°). Through its 6 Te, Pu shares edges with 4 Ag and 2 Pu, and corners with 2 Pu (Pu–Te–Pu 141°). That count leaves out Cs.", "In r²SCAN+rVV10, a gap as narrow as this crystal's is often half the real one, or less."]}, "run_times": {"relaxation_and_ground_state": ["The learned potential PET-OMat, first guess at the structure, which DFT may not use (12 atoms): 10 s on 4 vCPUs (Intel Xeon).", "r²SCAN+rVV10 single point (12 atoms, 24 k-points, spin-polarised): 3.1 min on 4 vCPUs (Intel Xeon).", "r²SCAN+rVV10 single point, 12 runs (spin-polarised): from 20 s (12 atoms, 81 k-points, light settings) to 3.1 min (24 atoms, 40 k-points, light settings) on 16 vCPUs, summing to 21 min.", "r²SCAN+rVV10 relaxation, 3 runs (spin-polarised): from 2.4 min (12 atoms, 120 k-points, 2 steps) to 4.5 min (24 atoms, 60 k-points, 2 steps) on 16 vCPUs (Intel Xeon), summing to 11 min.", "r²SCAN+rVV10 single point with band energies, 3 runs (24 atoms, spin-polarised): from 1.9 min (16 k-points, bands at 14 k-points) to 10 min (60 k-points, bands at 53 k-points) on 16 vCPUs (Intel Xeon), summing to 17 min.", "r²SCAN+rVV10+SOC single point with band energies (24 atoms, 16 k-points, bands at 14 k-points): 27 min on 16 vCPUs (Intel Xeon).", "Together these used 20 vCPU-hours."]}}